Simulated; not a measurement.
{"formula": "K2Ag2PuTe4", "space_group": "C2/m", "property": "orbital make-up of the electronic states", "method": {"name": "r²SCAN+rVV10, with Löwdin's projections of the states", "program": "our DFT code", "known_error": "In our tests on 61 crystals, our DFT code and VASP agreed within 0.05 eV on a centre and 1 point on a share nine times in ten, but another choice of orbitals often changes a share by 10 to 60% of itself, and typically moves a centre by 0.1 eV, or by 0.3 for an early metal's d and 0.7 for a metal's p."}, "notes": ["Our DFT code projects the states on free atoms' orbitals, made orthogonal by Löwdin's method, and our own script averages over energy, so counts and shares are approximate.", "A shell's centre is the mean energy of the middle 80% of its filled states, over all its element's atoms, and its marks are the means around their 10% and 90% points. Its count includes its share of the bonds, so a formally empty shell has one too.", "Energies are from the valence-band top, and states are counted down to −12 eV, or −17 for K 3p, Pu 6d, Te 5s and Te 5p. A shell may have gaps between its marks, so its centre is a mean and needn't be a level. Weight in a distant band can pull a mark far out, and the centre too.", "In reality the 5f states of Pu are much changed by spin–orbit coupling and by correlation, which are left out, so their figures are only a rough guide.", "The shares of the highest filled and the lowest empty state are means over any states that are degenerate with them. Those within 0.3 eV can differ, since a flatter band nearby can outweigh that state.", "The rest of the states lies in shells that aren't named, such as most elements' outer s, or in no orbital, as between the atoms. Most metals' empty p shells aren't projected on, so their neighbours' counts and shares take in part of that weight.", "The d shell of Pu is wide enough to take in part of the neighbours' states, so its weight in the filled states can be too high.", "These states are calculated without spin–orbit coupling, which would split Te 5p, and could mix or swap the make-up of the band edges.", "The remaining notes are on the crystal's structure and ground state.", "A partly filled 5f shell has several states in r²SCAN, and a calculation can end in one that is up to 0.1 eV per atom above the lowest, with another gap and another ranking of the magnetic orders.", "The ground state's band edges weren't searched for again with spin–orbit coupling, so its gap with that may be too wide. The ground state's two gaps alone don't show whether spin–orbit coupling has inverted the bands.", "r²SCAN+rVV10 can choose the wrong magnetic order, or give one to a crystal that really has none."], "caution": "The crystal's structure or ground state is in some doubt; see the notes after the results.", "values": {"filled_shells": {"K 3p": {"electrons_per_atom": 6.0, "centre_eV": -14.15, "lower_mark_eV": -14.2, "upper_mark_eV": -14.1}, "Ag 4d": {"electrons_per_atom": 9.9, "centre_eV": -4.11, "lower_mark_eV": -4.7, "upper_mark_eV": -2.5}, "Pu 6d": {"electrons_per_atom": 2.4, "centre_eV": null, "lower_mark_eV": null, "upper_mark_eV": -1.2}, "Pu 5f": {"electrons_per_atom": 5.3, "centre_eV": -1.4, "lower_mark_eV": -2.0, "upper_mark_eV": -0.5}, "Te 5s": {"electrons_per_atom": 1.7, "centre_eV": -10.66, "lower_mark_eV": -11.1, "upper_mark_eV": -8.6}, "Te 5p": {"electrons_per_atom": 4.7, "centre_eV": -2.06, "lower_mark_eV": -4.2, "upper_mark_eV": -0.6}}, "shares_within_0.3_eV_of_the_valence_band_top_percent": {"Te 5p": 54, "Pu 5f": 29, "Ag 4d": 12, "Pu 6d": 3, "the rest": 2}, "shares_within_0.3_eV_of_the_conduction_band_bottom_percent": {"Pu 5f": 69, "Te 5p": 24, "Ag 4d": 2, "Pu 6d": 1, "Te 5s": 1, "the rest": 2}, "shares_of_the_highest_filled_state_percent": {"Te 5p": 72, "Ag 4d": 16, "Pu 6d": 11, "the rest": 1}, "shares_of_the_lowest_empty_state_percent": {"Pu 5f": 81, "Te 5p": 15, "Ag 4d": 1, "Te 5s": 1, "the rest": 2}}, "structure": {"cell": {"a": 16.191, "b": 4.457, "c": 8.362, "beta": 110.42}, "sites": [["K", "4i", 0.1327, 0, 0.5733], ["Ag", "4i", 0.3154, 0, 0.0129], ["Pu", "2a", 0, 0, 0], ["Te", "4i", 0.1987, 0, 0.2057], ["Te", "4i", 0.4881, 0, 0.2475]], "relaxed_in": "r²SCAN+rVV10", "starting_structure": "a calculated one from the Alexandria database"}, "ground_state": {"method": "r²SCAN+rVV10", "program": "our DFT code", "energy_above_hull_meV_per_atom": 0, "magnetic_order": "antiferromagnetic"}, "notes_on_the_results": {"notes": ["Part of Pu 6d lies far down, among the s bands, which pull its lower mark down to −10.7 eV, and can pull its centre too, which comes out at −3.64 eV, so neither is given as a value.", "The highest energy at which K 3p holds most of the states is −14.08 eV, and the next band begins 2.65 eV above that.", "The remaining notes are on the crystal's structure and ground state.", "The ground state's moments on plutonium are the spins alone, without the orbital moments that spin–orbit coupling brings. The real moments on plutonium, and their order, may be quite different, or they may vanish.", "In r²SCAN+rVV10, a gap as narrow as this crystal's is often half the real one, or less."]}, "run_times": {"this_property": ["Our DFT code, r²SCAN+rVV10 single point with density of states (18 atoms, 4×4×4 k-mesh, 448-point k-mesh for the density of states, spin-polarised): 12 min on 16 vCPUs (Intel Xeon)."]}}